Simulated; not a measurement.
{"formula": "Ba3Mo2O9", "space_group": "R-3c", "property": "spin–orbit splittings at the band edges", "method": {"name": "r²SCAN with spin–orbit coupling", "program": "dft", "known_error": "In our tests on 11 semiconductors with no atom heavier than tellurium, r²SCAN's split-off energies were typically 5% under the measured ones (in Carrier and Wei, arXiv:cond-mat/0403409), while its gaps are usually too narrow, and its spin splittings have had only one test against measurement (Sakano et al., arXiv:1205.3005)."}, "notes": ["The bands, and so the gap, were made self-consistent with spin–orbit coupling, with no atom moved.", "The crystal has an inversion, which with time reversal keeps every level twofold, so no band's spins are split.", "Coordinates of k are in the reciprocal axes of the conventional cell.", "The remaining notes are on the crystal's structure and ground state.", "In a wide-gap oxide of Ti, V, Nb, Ta, Mo or W, the gap in r²SCAN is typically 0 to 15% below the measured edge of absorption, by our tests."], "structure": {"cell": {"a": 10.131, "c": 13.934}, "sites": [["Ba", "18e", 0.327, 0, 0.25], ["Mo", "12c", 0, 0, 0.1441], ["O", "18e", 0.8537, 0, 0.25], ["O", "36f", 0.0004, 0.161, 0.4102]], "relaxed_in": "r²SCAN", "starting_structure": "a calculated one from the Alexandria database"}, "values": {"r²SCAN_gap_without_the_coupling_eV": 3.13, "r²SCAN_gap_with_the_coupling_eV": 3.12, "valence_top_at": "Γ", "conduction_bottom_at": "near k = (0.42, 0.42, 0)", "valence_spin_splitting_meV": 0, "valence_spin_splitting_coefficient_α_eV_Å": 0, "conduction_spin_splitting_meV": 0, "conduction_spin_splitting_coefficient_α_eV_Å": 0}, "ground_state": {"method": "r²SCAN", "program": "dft", "energy_above_hull_meV_per_atom": 8, "magnetic_order": "none"}, "notes_on_the_results": {"notes": ["Without the coupling, neither edge is a threefold level that lies clear of the other bands, so no split-off energy is given."]}, "run_times": {"this_property": ["r²SCAN+SOC single point with band energies (28 atoms, 3×3×3 k-mesh, with a search for the band edges over many further k-points): 19 s on 16 vCPUs (AMD EPYC)."]}}